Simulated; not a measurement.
{"formula": "CuInSeS", "space_group": "R3m", "property": "band gap", "method": {"name": "HSE06, without phonons or spin–orbit coupling, but for the values that name the coupling", "program": "dft", "known_error": "In our tests HSE06 closed several narrow gaps, of up to 0.3 eV, and an optical one of 0.75 eV. A zero can also be false where the real crystal has a lower symmetry."}, "notes": ["The calculation keeps the crystal's symmetry, so it could miss a gap that needs orbitals or charges to order, or atoms to pair.", "The change that spin–orbit coupling makes to the gap is from HSE06 made self-consistent with it.", "The remaining notes are on the crystal's structure and ground state.", "r²SCAN puts Cu's and Ag's filled d levels too high, so such a compound's gap is typically 0.6 to 1.1 eV too narrow, and can close."], "structure": {"cell": {"a": 4.036, "c": 19.575}, "sites": [["Cu", "3a", 0, 0, 0], ["In", "3a", 0, 0, 0.4916], ["Se", "3a", 0, 0, 0.3625], ["S", "3a", 0, 0, 0.881]], "relaxed_in": "r²SCAN", "starting_structure": "a calculated one from the Alexandria database"}, "values": {"band_gap_eV": 0.0, "band_gap_with_spin_orbit_eV": 0.0}, "measured": ["Measured on InCuSeS (alloy, I-42d): band gap 1.2 eV.", "Measured on CuInSSe (I-42d): band gap 1.25 eV (powder, diffuse reflectance)."], "ground_state": {"method": "r²SCAN", "program": "dft", "energy_above_hull_meV_per_atom": 79, "band_gap_eV": 0.0, "magnetic_order": "none"}, "notes_on_the_results": {"notes": ["The bands touch, cross or nearly do, so any gap is under 0.05 eV.", "The band edges aren't followed once the gap has closed, so how far the bands overlap or have crossed is unknown.", "With the coupling, the bands touch or nearly do, so any gap is under 0.05 eV.", "The remaining notes are on the crystal's structure and ground state.", "Another structure of this formula, one from the Materials Project in space group I2_12_12_1, lies 74 meV per atom below the crystal."]}, "run_times": {"this_property": ["HSE06 single point with band energies (4 atoms, 196 k-points, bands at 5 k-points): 56 s on 16 vCPUs (AMD EPYC).", "HSE06 single point (4 atoms, 196 k-points): 25 s on 16 vCPUs (AMD EPYC).", "r²SCAN+SOC single point with band energies (4 atoms, 256 k-points, with a search for the band edges over many further k-points): 11 s on 16 vCPUs (AMD EPYC).", "HSE06+SOC single point with band energies, 2 runs (4 atoms, 196 k-points): 2.5 min (bands at 1 k-point) and 3.1 min (bands at 3 k-points) on 16 vCPUs (AMD EPYC).", "Together these used 1.9 vCPU-hours."]}}